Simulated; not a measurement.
{"formula": "Ca2La3N4", "space_group": "C2/m", "property": "band gap", "method": {"name": "HSE06, without phonons or spin–orbit coupling", "program": "dft", "known_error": "We have no test on such magnets, and in our tests on 44 magnetic insulators of 3d metals HSE06 missed the measured gap by 0.7 eV on average."}, "notes": ["Whether the gap is direct is judged in the zone of the magnetic cell, which is twice as large as the crystal's primitive cell and folds its bands.", "The remaining notes are on the crystal's structure and ground state.", "r²SCAN can choose the wrong magnetic order, or give one to a crystal that really has none."], "structure": {"cell": {"a": 12.463, "b": 3.716, "c": 9.128, "beta": 121.96}, "sites": [["Ca", "4i", 0.3793, 0, 0.6129], ["La", "2a", 0, 0, 0], ["La", "4i", 0.1994, 0, 0.8007], ["N", "4i", 0.2062, 0, 0.3], ["N", "4i", 0.3919, 0, 0.0876]], "relaxed_in": "r²SCAN", "starting_structure": "a calculated one from the Alexandria database"}, "values": {"band_gap_eV": 0.52, "gap_type": "indirect", "least_direct_gap_eV": 0.64}, "ground_state": {"method": "r²SCAN", "program": "dft", "energy_above_hull_meV_per_atom": 19, "band_gap_eV": 0.28, "magnetic_order": "antiferromagnetic"}, "notes_on_the_results": {"notes": ["The remaining notes are on the crystal's structure and ground state.", "Each spin is spread over several atoms or lies between them. The spin density's absolute value adds up to 0.75 μB per formula unit, and the moments within atomic spheres, without their signs, to 0.08. The state that counts as parallel spins has a net moment of 0.96 μB per formula unit."]}, "run_times": {"this_property": ["HSE06 single point with band energies, 2 runs (18 atoms, 24 k-points, spin-polarised): 2.6 min (bands at 7 k-points) and 3.1 min (bands at 6 k-points) on 16 vCPUs (Intel Xeon)."]}}